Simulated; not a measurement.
{"formula": "Gd3InO6", "space_group": "R-3", "property": "relaxed structure and formation energy", "method": {"name": "r²SCAN", "program": "dft", "known_error": "On oxides and halides in our tests, it missed measured formation enthalpies by 0.07 eV per atom and volumes by 1% on average. Its competing phases and elements may have used any of our builds. Put on one zero, their energies agreed within 0.13 meV per atom in nine of ten, but about one magnetic run in fifty ended in another state."}, "notes": ["A learned potential took the relaxation's first steps, and DFT finished it. No distortion of lower symmetry was looked for, except any that an order of spins or orbitals brings, so the crystal may be unstable against one.", "The hull is built from a list of measured and predicted phases of these elements, in the same method. Most of those were relaxed by a learned potential and then loosely by DFT, which in a few left the potential's cell as it was.", "A label such as In1 counts that element's sites, in the structure's order.", "The relaxed crystal is itself among the listed phases, one from the Materials Project.", "The gap in r²SCAN is typically 20 to 30% too narrow, by our tests.", "r²SCAN can choose the wrong magnetic order, or give one to a crystal that really has none."], "caution": "Some of these results are doubtful; see the notes after them.", "values": {"formation_energy_eV_per_atom": -3.249, "energy_above_hull_meV_per_atom": 8, "cohesive_energy_eV_per_atom": 6.4, "band_gap_eV": 3.88, "gap_is_direct": false, "least_direct_gap_eV": 4.13, "density_g_per_cm3": 7.53, "volume_Å3_per_atom": 15.06, "magnetic_order": "antiferromagnetic", "kind_of_order_is_decided_in_this_method": true, "net_moment_μB_per_formula_unit": 0.0, "dimensions_of_bonding": 3, "is_polar": false, "nearest_neighbours_Å": {"In–O": 2.17, "Gd–O": 2.25}, "neighbours": {"Gd": "6 O at 2.25 to 2.38 Å", "In1": "6 O at 2.17 Å [InO₆ octahedron, angles 84 to 96°]", "In2": "6 O at 2.21 Å [InO₆ octahedron, angles 82 to 98°]", "O1": "1 In at 2.17 Å and 3 Gd (1 at 2.29 and 2 at 2.33 Å)", "O2": "1 In at 2.21 Å and 3 Gd (1 at 2.25, 1 at 2.37 and 1 at 2.38 Å)"}, "shortest_distances_of_other_pairs_Å": {"Gd–In": 3.33, "Gd–Gd": 3.54}, "lowest_mixture_of_other_formulas": [{"formula": "Gd2O3", "space_group": "Ia-3", "share_of_atoms": 0.5, "formation_energy_eV_per_atom": -3.722, "structure_is_from": "the Materials Project"}, {"formula": "GdInO3", "space_group": "P6_3cm", "share_of_atoms": 0.5, "formation_energy_eV_per_atom": -2.791, "structure_is_from": "the Materials Project"}], "energy_above_that_mixture_meV_per_atom": 8}, "structure": {"cell": {"a": 9.666, "c": 11.167}, "sites": [["Gd", "18f", 0.0404, 0.2665, 0.2062], ["In", "3a", 0, 0, 0], ["In", "3b", 0, 0, 0.5], ["O", "18f", 0.0281, 0.1864, 0.8771], ["O", "18f", 0.0276, 0.2117, 0.4033]], "relaxed_in": "r²SCAN", "before_relaxation": {"source": "a calculated one from the Materials Project", "space_group": "R-3", "cell": {"a": 9.674, "c": 11.17}, "sites": [["Gd", "18f", 0.0403, 0.2665, 0.2062], ["In", "3a", 0, 0, 0], ["In", "3b", 0, 0, 0.5], ["O", "18f", 0.028, 0.1863, 0.8769], ["O", "18f", 0.0276, 0.212, 0.4035]]}}, "notes_on_the_results": {"notes": ["Through its 6 O, Gd shares edges with 4 Gd and 2 In, and corners with 4 Gd (Gd–O–Gd 121 to 127°) and 2 In. Through its 6 O, each In shares edges with 6 Gd, and corners with 6 Gd.", "The formation energy is relative to ferromagnetic hcp Gd, tetragonal In and O₂ molecules.", "Learned potentials relaxed some other structures of this formula and put them higher, and DFT didn't calculate them, so one may still be lower. The nearest is in space group Cmc2_1, and is estimated to lie about 35 meV per atom higher.", "The band gap is indirect, from a point near k = (0, 0, 1.35) to Γ. The least direct gap lies at Γ. Here k is in the reciprocal axes of the conventional cell."]}, "run_times": {"relaxation_and_ground_state": ["r²SCAN single point, 3 runs (20 atoms, 32 k-points, spin-polarised): from 13 s to 17 s (light settings) on 4 vCPUs (AMD EPYC), summing to 46 s.", "r²SCAN single point, 14 runs (spin-polarised): from 7 s (40 atoms, 16 k-points, light settings) to 51 s (20 atoms, 128 k-points) on 16 vCPUs (AMD EPYC), summing to 3.7 min.", "r²SCAN relaxation (20 atoms, 32 k-points, spin-polarised, 5 steps): 13 s on 16 vCPUs (AMD EPYC).", "r²SCAN single point with band energies, 3 runs (20 atoms, 128 k-points, spin-polarised): from 23 s (bands at 17 k-points) to 39 s (bands at 55 k-points) on 16 vCPUs (AMD EPYC), summing to 85 s.", "Together these used 89 vCPU-minutes."]}}